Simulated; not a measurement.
{"formula": "CsH", "space_group": "Fm-3m", "property": "the elastic constants, and the bulk, shear and Young's moduli", "method": {"name": "small strains, starting from the crystal as relaxed in PBE+D3", "program": "our DFT code", "run_in": "PBE+D3", "as_run": ["Our DFT code strained the relaxed crystal, in PBE+D3."], "in_general": "The cell is strained slightly along each independent direction, its atoms are relaxed, and the elastic constants are read from the stresses, in the ground state's own method and magnetic order. The moduli are Hill's means for a dense polycrystal at 0 K. They say how a perfect crystal gives at first, and nothing of when it yields or breaks. Our DFT code, VASP or ABINIT gives the forces and stresses, and our own scripts fit the constants to them. Outside our DFT code they also relax the atoms, and they correct VASP's stress for its cutoff."}, "notes": ["Our DFT code strained the relaxed crystal, in PBE+D3."], "values": {"bulk_modulus_in_GPa": 10, "shear_modulus_in_GPa": 7, "Young's_modulus_in_GPa": 18}, "structure": {"cell": {"a": 6.317}, "sites": [["Cs", "4a", 0, 0, 0], ["H", "4b", 0.5, 0.5, 0.5]], "relaxed_in": "PBE+D3", "starting_structure": "a measured one from the Crystallography Open Database"}, "notes_on_the_results": {"notes": ["Elastic constants in GPa (atoms relaxed under strains of about 1%): C₁₁ = 25.1, C₁₂ = 2.3, C₄₄ = 5.5.", "A polycrystal, by Hill's mean: bulk modulus 9.9 GPa, shear modulus 7.4 GPa, Young's modulus 17.8 GPa, Poisson's ratio 0.20."]}, "run_times": {"this_calculation": ["Our DFT code, PBE+D3 relaxation in a fixed cell for the elastic constants, 2 runs (2 atoms, 7×7×7 k-mesh, 1 step): 1 s each on 4 vCPUs (AMD EPYC)."]}}